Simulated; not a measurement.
{"formula": "Ca2LaTi2O7", "space_group": "I4/mmm", "property": "band gap", "method": {"name": "HSE06, without phonons or spin–orbit coupling", "program": "dft", "known_error": "In our tests HSE06 left no gap in two magnets that are measured to have one of about 1 eV or more."}, "notes": ["The calculation keeps the crystal's symmetry, so it could miss a gap that needs orbitals or charges to order, or atoms to pair.", "The remaining notes are on the crystal's structure and ground state.", "r²SCAN+U can choose the wrong magnetic order, or give one to a crystal that really has none."], "caution": "The crystal's structure or ground state is in some doubt; see the notes after the results.", "structure": {"cell": {"a": 3.911, "c": 19.509}, "sites": [["Ca", "4e", 0, 0, 0.1844], ["La", "2a", 0, 0, 0], ["Ti", "4e", 0, 0, 0.396], ["O", "2b", 0, 0, 0.5], ["O", "4e", 0, 0, 0.2985], ["O", "8g", 0, 0.5, 0.0968]], "relaxed_in": "r²SCAN+U (U = 1.4 eV on Ti)", "starting_structure": "a calculated one, made by putting other elements into a structure from the Materials Project or the Crystallography Open Database and relaxing it with the learned potential PET-OMat"}, "values": {"band_gap_eV": 0.0, "sizes_of_the_largest_moments_within_atomic_spheres_μB": {"Ti": 0.27}}, "ground_state": {"method": "r²SCAN+U", "program": "dft", "energy_above_hull_meV_per_atom": 52, "band_gap_eV": 0.0, "magnetic_order": "antiferromagnetic"}, "notes_on_the_results": {"notes": ["The remaining notes are on the crystal's structure and ground state.", "In its magnetic order, a distortion strains the crystal by up to 0.3%, which is averaged out in the structure that is given.", "The ground state's Fermi level lies about 0.9 eV above a gap of about 2.7 eV, with 2 electrons between them for every 24 atoms.", "The crystal comes out as a metal with its U, which suits insulators: a U favours moments, and an order of charges or orbitals that would open a gap can be missed."]}, "run_times": {"this_property": ["HSE06 single point with band energies (24 atoms, 64 k-points, bands at 6 k-points, spin-polarised): 88 s on 16 vCPUs (AMD EPYC).", "HSE06 single point with band energies (24 atoms, 64 k-points, bands at 6 k-points, spin-polarised): 68 s on 32 vCPUs (AMD EPYC).", "PBEsol+U single point, 2 runs (24 atoms, 10 k-points, spin-polarised): 11 to 12 s each on 4 vCPUs (AMD EPYC).", "PBEsol+U search for the lowest filling of the orbitals (24 atoms, 10 k-points, spin-polarised, light settings): 6.5 min on 4 vCPUs (AMD EPYC).", "Together these used 87 vCPU-minutes."]}}